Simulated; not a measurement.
{"material": "RuAl on GaN(000-1)", "family": "contacts to nitride semiconductors", "design": {"semiconductor": "GaN", "face": "(000-1)", "contact": "RuAl"}, "name": "RuAl on GaN(000-1)", "semiconductor": "GaN", "semiconductor_face": "(000-1)", "contact": "RuAl", "contact_structure": "CsCl type", "contact_space_group": "Pm-3m", "spin": "none, so any magnetic order is left out", "terminating_element": null, "segregated_element": null, "method": "Periodic cells of alternating semiconductor and contact, each with two interfaces and its own orientation of the contact, which takes the strain. The learned potential PET-MAD chose each cell's endings and arrangement. Our DFT code then relaxed all but the semiconductor's middle in r²SCAN (PAW, 480 eV). A barrier joins r²SCAN's Fermi level to the bulk's HSE06 band edges through the electrostatic potential in that middle, with spin–orbit coupling in the valence edge. It is the named face's, and the interface energy is the mean of that face's and the opposite one's. The interface energy is against the bulk semiconductor and the strained contact, whose strain energy is the learned potential's, at the chemical potentials given, which are in the middle of any range that is left free, and against the pure element for any added atoms. That with no reservoir has each cell at the potentials that favour it least, of those that the two crystals allow. A relaxation has settled once its forces are under 0.12 eV/Å and the next step promises under 0.03 eV, or once they are under 0.35 eV/Å and two steps have gained under 0.03 eV.", "check_against_measurements": {"summary": "This method failed its comparison with measurements on such contacts. Against published electron barriers of 13 contacts on GaN and AlN, it was 1.16 eV off (root mean square), though studies of n-type and p-type layers differ by more than that among themselves. Within one study, the difference between two contacts was 1.00 eV off, which is worse than the 0.42 eV of predicting none. AlGaN₂, BN, most compounds and interface energies are unchecked. That comparison came before the search was made to favour stoichiometric faces, and a rerun of most of its cases was still worse than predicting none. The calculated gaps of GaN and AlN are 3.15 and 5.61 eV, against a measured 3.43 (Liu et al., MRS Proceedings) and 6.02 (Physical Review B 82, 075208, 2010). So these values are this method's, and aren't known to be a real contact's.", "properties": {}}, "notes": ["on this polar face the barrier is rough, as the potential's slope in the semiconductor's middle is followed in a straight line to the face", "every interface is clean and at 0 K; the search lets the outer 3 to 4 Å of each crystal mix, which for a reactive metal can take up most or all of the contact, as that may be only 11 Å thick", "the search is short and can miss the lowest arrangement, and the barriers have no image lowering or band bending", "the k-mesh is shifted to leave out the zone's centre, so states at a band's very edge aren't sampled; a negative barrier means that the Fermi level lies in the band, and its size is rough", "VASP supplied the band edges' small steps from the k-mesh to the true extrema, and the spin–orbit shift", "in choosing the cells, any more or less N than a stoichiometric face has was priced at whichever end of the semiconductor's range of chemical potentials favours it least", "the search could add or remove outer atoms, so the element that meets the contact needn't be the one that usually ends this face"], "caution": "Some of these results are doubtful; see the notes after them.", "electron_barrier_eV": 1.24, "hole_barrier_eV": 1.92, "hse06_band_gap_eV": 3.15, "interface_energy_J_per_m2": 1.91, "interface_energy_with_no_reservoir_J_per_m2": 2.47, "values_are": "means over the cells", "cells_without_a_result": 0, "barrier_standard_error_eV": 0.27, "barrier_standard_error_is": "from the 0.27 eV by which such a contact's cells usually scatter", "chemical_potentials_against_the_elements_eV": {"Ga": -0.65, "N": -0.65, "Ru": -0.71, "Al": -0.71}, "cells": [{"contact_face": "(111)", "contact_strains_percent": [0.0, 0.0], "area_angstrom2": 61.6, "formula": "Al34Ga63N63Ru28", "electron_barrier_eV": 1.24, "hole_barrier_eV": 1.92, "interface_energy_J_per_m2": 1.91, "rough_electron_barrier_at_the_opposite_face_eV": 1.15, "k_mesh": [4, 4, 1], "largest_force_eV_per_angstrom": 0.079, "relaxation_settled": true, "thickest_mixed_layer_angstrom": 2.5, "contact_atoms": 62, "contact_atoms_over_3.6_angstrom_from_the_semiconductors": 40, "structure_from_the_learned_potential": {"lattice_angstrom": [[6.377, 5.523, 0.0], [-7.971, 2.761, 0.0], [-1.637, -0.983, 37.312]], "species": ["Ru", "Ru", "Ru", "Ru", "Al", "Al", "Al", "Al", "Ru", "Ru", "Ru", "Ru", "Al", "Al", "Al", "Ga", "Al", "Ga", "Ga", "Ga", "Ga", "Ga", "N", "N", "N", "N", "N", "N", "Ga", "N", "Al", "Ga", "Ga", "Ga", "Ga", "N", "Ga", "N", "Ga", "N", "N", "N", "N", "Ga", "N", "Ga", "Ga", "Ga", "Ga", "Ga", "Ga", "Ga", "N", "N", "N", "N", "N", "N", "N", "Ga", "Ga", "Ga", "Ga", "Ga", "Ga", "Ga", "N", "N", "N", "N", "N", "N", "N", "Ga", "Ga", "Ga", "Ga", "Ga", "Ga", "Ga", "N", "N", "N", "N", "N", "N", "N", "Ga", "Ga", "Ga", "Ga", "Ga", "Ga", "Ga", "N", "N", "N", "N", "N", "N", "N", "Ga", "Ga", "Ga", "Ga", "Ga", "Ga", "Ga", "N", "N", "N", "N", "N", "N", "N", "Ga", "Ga", "Ga", "Ga", "Ga", "Ga", "Ga", "N", "N", "N", "N", "N", "N", "N", "Ga", "Ga", "Ga", "Ga", "Ga", "Ga", "Ga", "N", "N", "N", "N", "N", "N", "N", "Al", "Al", "Al", "Al", "Al", "Ru", "Ru", "Ru", "Ru", "Al", "Al", "Al", "Al", "Ru", "Ru", "Ru", "Ru", "Al", "Al", "Al", "Al", "Ru", "Ru", "Ru", "Ru", "Al", "Al", "Al", "Al", "Ru", "Ru", "Ru", "Ru", "Al", "Al", "Al", "Al", "Ru", "Ru", "Ru", "Ru", "Al", "Al", "Al", "Al"], "cartesian_positions_angstrom": [[2.431, 6.094, -15.342], [-0.755, 3.321, -15.335], [-4.735, 4.707, -15.284], [-1.566, 7.47, -15.347], [-1.564, 1.031, -14.7], [-2.372, 5.158, -14.476], [-5.532, 2.428, -14.491], [1.651, 3.775, -14.472], [0.025, 5.631, -13.59], [4.006, 4.338, -13.279], [0.772, 1.44, -13.319], [-3.059, 2.824, -13.254], [2.259, 6.144, -12.924], [-4.749, 4.703, -12.899], [-0.61, 3.425, -12.909], [-1.509, 7.334, -12.897], [-1.537, 0.993, -12.178], [0.012, 5.546, -10.97], [1.495, 2.611, -10.832], [-4.649, 2.775, -10.804], [3.147, 5.31, -10.67], [-1.743, 2.948, -10.635], [-1.587, 6.466, -10.086], [-1.54, 0.907, -10.166], [1.63, 6.43, -10.131], [-0.02, 3.692, -10.124], [-6.288, 3.605, -9.984], [3.07, 3.572, -9.973], [-3.252, 5.645, -10.752], [-3.238, 3.82, -9.942], [-1.451, 8.285, -10.455], [1.588, 6.444, -8.148], [0.012, 3.687, -8.144], [-6.328, 3.678, -8.05], [3.16, 3.65, -8.051], [-1.594, 8.278, -7.504], [-3.207, 3.714, -8.027], [-3.189, 5.546, -7.424], [-1.6, 0.926, -8.09], [3.186, 5.522, -7.498], [0.009, 5.516, -7.486], [-1.589, 2.764, -7.492], [1.566, 2.751, -7.436], [-1.591, 6.411, -8.107], [-4.766, 2.733, -7.432], [-4.779, 2.748, -5.485], [-3.185, 5.532, -5.479], [-1.588, 2.762, -5.514], [0.005, 5.52, -5.518], [-0.0, -0.003, -5.519], [1.584, 2.761, -5.488], [3.187, 5.525, -5.518], [-6.379, 3.675, -4.876], [3.182, 3.686, -4.874], [-3.184, 3.68, -4.876], [-1.584, 6.446, -4.877], [-1.594, 0.919, -4.889], [-0.007, 3.685, -4.874], [1.596, 6.431, -4.873], [-6.377, 3.682, -2.917], [3.188, 3.682, -2.917], [-3.188, 3.682, -2.917], [-1.594, 6.443, -2.917], [-1.594, 0.92, -2.917], [0.0, 3.682, -2.917], [1.594, 6.443, -2.917], [-4.783, 2.761, -2.277], [-3.188, 5.522, -2.277], [-1.594, 2.761, -2.277], [0.0, 5.522, -2.277], [0.0, 0.0, -2.277], [1.594, 2.761, -2.277], [3.188, 5.522, -2.277], [-4.783, 2.761, -0.32], [-3.188, 5.522, -0.32], [-1.594, 2.761, -0.32], [0.0, 5.522, -0.32], [0.0, 0.0, -0.32], [1.594, 2.761, -0.32], [3.188, 5.522, -0.32], [-6.377, 3.682, 0.32], [3.188, 3.682, 0.32], [-3.188, 3.682, 0.32], [-1.594, 6.443, 0.32], [-1.594, 0.92, 0.32], [0.0, 3.682, 0.32], [1.594, 6.443, 0.32], [-6.377, 3.682, 2.277], [3.188, 3.682, 2.277], [-3.188, 3.682, 2.277], [-1.594, 6.443, 2.277], [-1.594, 0.92, 2.277], [0.0, 3.682, 2.277], [1.594, 6.443, 2.277], [-4.783, 2.761, 2.917], [-3.188, 5.522, 2.917], [-1.594, 2.761, 2.917], [0.0, 5.522, 2.917], [0.0, 0.0, 2.917], [1.594, 2.761, 2.917], [3.188, 5.522, 2.917], [-4.783, 2.771, 4.874], [-3.178, 5.523, 4.862], [-1.596, 2.773, 4.862], [-0.006, 5.519, 4.862], [0.008, -0.0, 4.874], [1.589, 2.759, 4.874], [3.189, 5.526, 4.854], [-6.377, 3.683, 5.526], [3.198, 3.683, 5.486], [-3.184, 3.69, 5.526], [-1.59, 6.438, 5.526], [-1.598, 0.931, 5.489], [-0.009, 3.685, 5.525], [1.59, 6.437, 5.489], [3.212, 3.671, 7.416], [1.572, 6.434, 7.421], [-1.594, 0.951, 7.419], [-0.014, 3.692, 7.483], [-1.591, 6.434, 7.484], [-3.177, 3.692, 7.484], [-6.377, 3.684, 7.498], [-4.757, 2.728, 8.061], [1.611, 2.804, 8.051], [3.188, 5.524, 8.047], [6.33, 5.522, 8.06], [0.017, 5.526, 8.164], [-3.194, 5.54, 8.157], [-1.604, 2.751, 8.163], [3.19, 5.511, 9.925], [-4.738, 2.7, 10.006], [1.631, 2.837, 9.991], [6.293, 5.528, 10.003], [0.061, 5.497, 10.151], [-3.183, 5.596, 10.142], [-1.654, 2.735, 10.15], [-6.379, 3.687, 10.282], [-3.234, 3.742, 10.715], [-0.02, 3.623, 10.71], [-1.524, 6.469, 10.717], [1.693, 6.436, 10.864], [3.154, 3.756, 10.844], [-1.657, 0.856, 10.865], [-6.375, 3.714, 12.075], [3.186, 5.609, 12.408], [-1.057, 6.855, 12.522], [-3.781, 3.986, 12.52], [0.074, 3.061, 12.524], [2.537, 3.15, 13.107], [-4.955, 1.838, 13.144], [-0.748, 0.666, 13.139], [-1.589, 4.638, 13.518], [0.841, 5.099, 14.227], [-3.205, 6.524, 14.224], [-2.41, 2.308, 14.234], [-6.373, 3.727, 14.478], [3.189, 5.565, 14.952], [-3.979, 4.148, 15.056], [-0.832, 6.961, 15.06], [0.037, 2.826, 15.06], [-4.79, 1.869, 15.894], [-0.805, 0.518, 15.895], [-1.593, 4.644, 15.994], [2.413, 3.265, 15.892], [-3.199, 6.495, 16.785], [0.813, 5.111, 16.786], [-6.376, 3.726, 16.888], [-2.392, 2.329, 16.787], [-0.802, 6.935, 17.659], [3.189, 5.565, 17.6], [-3.973, 4.186, 17.659], [-0.007, 2.814, 17.662], [2.392, 3.266, 18.513], [-1.594, 4.645, 18.528], [-0.799, 0.503, 18.515], [-4.781, 1.883, 18.512], [-3.186, 6.478, 19.373], [0.786, 5.105, 19.374], [-6.378, 3.725, 19.426], [-2.387, 2.352, 19.378], [0.01, 2.799, 20.263], [-3.998, 4.178, 20.26], [3.185, 5.567, 20.176], [-0.799, 6.959, 20.257], [2.387, 3.267, 21.13], [-1.599, 4.645, 21.082], [-0.801, 0.501, 21.135], [-4.782, 1.885, 21.129]]}, "structure_relaxed_in_r2scan": {"lattice_angstrom": [[6.377, 5.523, 0.0], [-7.971, 2.761, 0.0], [-1.626, -1.025, 37.331]], "species": ["Ru", "Ru", "Ru", "Ru", "Al", "Al", "Al", "Al", "Ru", "Ru", "Ru", "Ru", "Al", "Al", "Al", "Ga", "Al", "Ga", "Ga", "Ga", "Ga", "Ga", "N", "N", "N", "N", "N", "N", "Ga", "N", "Al", "Ga", "Ga", "Ga", "Ga", "N", "Ga", "N", "Ga", "N", "N", "N", "N", "Ga", "N", "Ga", "Ga", "Ga", "Ga", "Ga", "Ga", "Ga", "N", "N", "N", "N", "N", "N", "N", "Ga", "Ga", "Ga", "Ga", "Ga", "Ga", "Ga", "N", "N", "N", "N", "N", "N", "N", "Ga", "Ga", "Ga", "Ga", "Ga", "Ga", "Ga", "N", "N", "N", "N", "N", "N", "N", "Ga", "Ga", "Ga", "Ga", "Ga", "Ga", "Ga", "N", "N", "N", "N", "N", "N", "N", "Ga", "Ga", "Ga", "Ga", "Ga", "Ga", "Ga", "N", "N", "N", "N", "N", "N", "N", "Ga", "Ga", "Ga", "Ga", "Ga", "Ga", "Ga", "N", "N", "N", "N", "N", "N", "N", "Ga", "Ga", "Ga", "Ga", "Ga", "Ga", "Ga", "N", "N", "N", "N", "N", "N", "N", "Al", "Al", "Al", "Al", "Al", "Ru", "Ru", "Ru", "Ru", "Al", "Al", "Al", "Al", "Ru", "Ru", "Ru", "Ru", "Al", "Al", "Al", "Al", "Ru", "Ru", "Ru", "Ru", "Al", "Al", "Al", "Al", "Ru", "Ru", "Ru", "Ru", "Al", "Al", "Al", "Al", "Ru", "Ru", "Ru", "Ru", "Al", "Al", "Al", "Al"], "cartesian_positions_angstrom": [[2.44, 6.129, -15.357], [-0.744, 3.373, -15.357], [-4.72, 4.75, -15.277], [-1.551, 7.527, -15.352], [-1.557, 1.087, -14.716], [-2.363, 5.206, -14.473], [-5.509, 2.471, -14.504], [1.67, 3.812, -14.457], [0.039, 5.671, -13.603], [4.025, 4.374, -13.296], [0.796, 1.506, -13.348], [-3.061, 2.86, -13.255], [2.28, 6.172, -12.948], [-4.739, 4.749, -12.888], [-0.626, 3.464, -12.936], [-1.487, 7.38, -12.901], [-1.51, 1.007, -12.186], [0.013, 5.552, -10.978], [1.481, 2.597, -10.863], [-4.639, 2.774, -10.845], [3.135, 5.311, -10.688], [-1.73, 2.959, -10.63], [-1.596, 6.445, -10.066], [-1.54, 0.903, -10.153], [1.626, 6.438, -10.12], [-0.007, 3.695, -10.109], [-6.294, 3.594, -9.992], [3.064, 3.57, -9.982], [-3.257, 5.649, -10.79], [-3.239, 3.82, -9.944], [-1.464, 8.262, -10.423], [1.589, 6.445, -8.156], [0.015, 3.684, -8.148], [-6.326, 3.675, -8.068], [3.158, 3.647, -8.069], [-1.597, 8.276, -7.499], [-3.21, 3.714, -8.04], [-3.195, 5.543, -7.414], [-1.604, 0.927, -8.106], [3.186, 5.52, -7.491], [0.011, 5.514, -7.475], [-1.59, 2.763, -7.484], [1.568, 2.746, -7.43], [-1.597, 6.4, -8.107], [-4.768, 2.734, -7.424], [-4.78, 2.747, -5.489], [-3.188, 5.53, -5.482], [-1.59, 2.759, -5.519], [0.005, 5.518, -5.52], [-0.002, -0.004, -5.525], [1.582, 2.757, -5.493], [3.186, 5.523, -5.524], [-6.38, 3.673, -4.868], [3.181, 3.686, -4.866], [-3.184, 3.679, -4.866], [-1.585, 6.446, -4.87], [-1.594, 0.918, -4.88], [-0.007, 3.683, -4.866], [1.596, 6.431, -4.865], [-6.377, 3.682, -2.917], [3.188, 3.682, -2.917], [-3.188, 3.682, -2.917], [-1.594, 6.443, -2.917], [-1.594, 0.92, -2.917], [0.0, 3.682, -2.917], [1.594, 6.443, -2.917], [-4.783, 2.761, -2.277], [-3.188, 5.522, -2.277], [-1.594, 2.761, -2.277], [0.0, 5.522, -2.277], [0.0, 0.0, -2.277], [1.594, 2.761, -2.277], [3.188, 5.522, -2.277], [-4.783, 2.761, -0.32], [-3.188, 5.522, -0.32], [-1.594, 2.761, -0.32], [0.0, 5.522, -0.32], [0.0, 0.0, -0.32], [1.594, 2.761, -0.32], [3.188, 5.522, -0.32], [-6.377, 3.682, 0.32], [3.188, 3.682, 0.32], [-3.188, 3.682, 0.32], [-1.594, 6.443, 0.32], [-1.594, 0.92, 0.32], [0.0, 3.682, 0.32], [1.594, 6.443, 0.32], [-6.377, 3.682, 2.277], [3.188, 3.682, 2.277], [-3.188, 3.682, 2.277], [-1.594, 6.443, 2.277], [-1.594, 0.92, 2.277], [0.0, 3.682, 2.277], [1.594, 6.443, 2.277], [-4.783, 2.761, 2.917], [-3.188, 5.522, 2.917], [-1.594, 2.761, 2.917], [0.0, 5.522, 2.917], [0.0, 0.0, 2.917], [1.594, 2.761, 2.917], [3.188, 5.522, 2.917], [-4.788, 2.767, 4.879], [-3.184, 5.52, 4.868], [-1.601, 2.769, 4.867], [-0.011, 5.517, 4.867], [-0.0, -0.002, 4.878], [1.584, 2.758, 4.879], [3.184, 5.523, 4.86], [-6.383, 3.681, 5.518], [3.193, 3.682, 5.484], [-3.189, 3.687, 5.519], [-1.595, 6.438, 5.52], [-1.604, 0.928, 5.488], [-0.014, 3.683, 5.518], [1.585, 6.435, 5.486], [3.201, 3.671, 7.424], [1.567, 6.431, 7.426], [-1.607, 0.943, 7.429], [-0.025, 3.688, 7.484], [-1.6, 6.433, 7.485], [-3.186, 3.689, 7.485], [-6.389, 3.681, 7.493], [-4.773, 2.733, 8.046], [1.598, 2.794, 8.04], [3.178, 5.521, 8.046], [6.327, 5.521, 8.058], [0.004, 5.522, 8.147], [-3.2, 5.535, 8.141], [-1.612, 2.748, 8.152], [3.161, 5.503, 9.943], [-4.759, 2.699, 9.995], [1.618, 2.824, 9.985], [6.281, 5.528, 10.01], [0.042, 5.498, 10.144], [-3.198, 5.585, 10.134], [-1.661, 2.728, 10.15], [-6.394, 3.684, 10.314], [-3.247, 3.727, 10.692], [-0.025, 3.622, 10.696], [-1.544, 6.469, 10.704], [1.663, 6.441, 10.816], [3.146, 3.738, 10.795], [-1.679, 0.852, 10.847], [-6.368, 3.713, 12.117], [3.24, 5.638, 12.466], [-1.129, 6.824, 12.529], [-3.71, 3.927, 12.524], [0.093, 3.14, 12.534], [2.561, 3.139, 13.115], [-4.976, 1.818, 13.142], [-0.711, 0.701, 13.185], [-1.586, 4.64, 13.627], [0.874, 5.079, 14.257], [-3.192, 6.558, 14.254], [-2.429, 2.299, 14.263], [-6.362, 3.731, 14.536], [3.2, 5.568, 14.984], [-3.982, 4.168, 15.071], [-0.798, 6.966, 15.087], [0.043, 2.817, 15.088], [-4.776, 1.876, 15.901], [-0.789, 0.517, 15.903], [-1.578, 4.65, 16.06], [2.418, 3.269, 15.9], [-3.188, 6.509, 16.806], [0.834, 5.111, 16.8], [-6.353, 3.733, 16.938], [-2.379, 2.325, 16.808], [-0.784, 6.923, 17.67], [3.2, 5.574, 17.616], [-3.934, 4.197, 17.673], [0.002, 2.826, 17.681], [2.409, 3.267, 18.516], [-1.572, 4.645, 18.556], [-0.779, 0.501, 18.513], [-4.768, 1.894, 18.518], [-3.163, 6.466, 19.399], [0.804, 5.111, 19.391], [-6.36, 3.736, 19.478], [-2.362, 2.358, 19.394], [0.032, 2.804, 20.284], [-3.979, 4.174, 20.278], [3.213, 5.566, 20.18], [-0.777, 6.97, 20.261], [2.416, 3.264, 21.155], [-1.579, 4.66, 21.1], [-0.77, 0.512, 21.16], [-4.761, 1.883, 21.152]]}}], "notes_on_the_results": {"notes": ["in its cell the two crystals have mixed, so the interface isn't abrupt: the barrier there is that of the mixed layer found, and not of the contact's own crystal and face, and the interface energy includes the heat of that reaction, as far as this thin cell and short search let it go", "the search could add or remove atoms at the chemical potentials given, as if from a reservoir, and the interface energy includes what that gained; had the two crystals been their only source, with pure elements left over, the same cells would give 2.47 J/m², or less if those elements reacted in turn"]}, "run_times": ["structure search with the learned potential PET-MAD (188 atoms): 1,165 s on 16 vCPUs (AMD EPYC).", "r²SCAN relaxation in our DFT code (188 atoms): 218 s on 16 vCPUs (AMD EPYC).", "r²SCAN single point in our DFT code (188 atoms): 1,698 s on 16 vCPUs (AMD EPYC)."]}